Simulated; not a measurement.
{"formula": "Tl2Cu2Hf3Se8", "space_group": "C2/m", "property": "spin–orbit splittings at the band edges", "method": {"name": "r²SCAN with spin–orbit coupling", "program": "dft", "known_error": "In our tests on 11 semiconductors with no atom heavier than tellurium, r²SCAN's split-off energies were typically 5% under the measured ones (in Carrier and Wei, arXiv:cond-mat/0403409), while its gaps are usually too narrow, and its spin splittings have had only one test against measurement (Sakano et al., arXiv:1205.3005)."}, "notes": ["The bands, and so the gap, were made self-consistent with spin–orbit coupling, with no atom moved.", "The crystal has an inversion, which with time reversal keeps every level twofold, so no band's spins are split.", "Coordinates of k are in the reciprocal axes of the conventional cell.", "The remaining notes are on the crystal's structure and ground state.", "r²SCAN+rVV10 puts Cu's and Ag's filled d levels too high, so such a compound's gap is typically 0.6 to 1.1 eV too narrow, and can close."], "values": {"r²SCAN_gap_without_the_coupling_eV": 0.8, "r²SCAN_gap_with_the_coupling_eV": 0.76, "valence_top_at": "near k = (0.44, 0, −0.22)", "conduction_bottom_at": "zone-boundary point k = (0, 0, 0.5)", "valence_spin_splitting_meV": 0, "valence_spin_splitting_coefficient_α_eV_Å": 0, "conduction_spin_splitting_meV": 0, "conduction_spin_splitting_coefficient_α_eV_Å": 0}, "structure": {"cell": {"a": 14.462, "b": 3.8, "c": 14.325, "beta": 113.88}, "sites": [["Tl", "4i", 0.1676, 0, 0.8009], ["Cu", "4i", 0.4586, 0, 0.8025], ["Hf", "2a", 0, 0, 0], ["Hf", "4i", 0.1562, 0, 0.3802], ["Se", "4i", 0.1448, 0, 0.1901], ["Se", "4i", 0.2003, 0, 0.5807], ["Se", "4i", 0.3906, 0, 0.041], ["Se", "4i", 0.4814, 0, 0.6452]], "relaxed_in": "r²SCAN+rVV10", "starting_structure": "a calculated one from the Materials Project"}, "ground_state": {"method": "r²SCAN+rVV10", "program": "dft", "energy_above_hull_meV_per_atom": 0, "magnetic_order": "none"}, "notes_on_the_results": {"notes": ["Without the coupling, neither edge is a threefold level that lies clear of the other bands, so no split-off energy is given."]}, "run_times": {"this_property": ["r²SCAN single point (15 atoms, 36 k-points): 11 s on 4 vCPUs (AMD EPYC).", "r²SCAN single point (15 atoms, 120 k-points): 11 s on 16 vCPUs (AMD EPYC).", "r²SCAN single point with band energies, 2 runs (15 atoms, 80 k-points): 17 s (bands at 35 k-points) and 22 s (bands at 131 k-points) on 16 vCPUs (AMD EPYC).", "r²SCAN single point with band energies (15 atoms, 80 k-points, bands at 10 k-points): 32 s on 4 vCPUs (AMD EPYC).", "r²SCAN+SOC single point with band energies (15 atoms, 48 k-points, with a search for the band edges over many further k-points): 32 s on 16 vCPUs (AMD EPYC).", "Together these used 25 vCPU-minutes."]}}